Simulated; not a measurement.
{"series": "Ir adatoms on α-cristobalite SiO₂(101), with different endings", "what_changes": "the surface's ending", "about": "These values are gathered from the members' own records, and the series may have further members that aren't given here. A pair of members is compared in the methods that have both. The methods disagree on it if two put it in opposite orders, each by more than any stated margin, and it's otherwise too close to tell if one is within that margin. Signs are counted likewise. A percentage is null where the mean size is within the margin. Agreement between methods doesn't show that they're right.", "quantities": [{"quantity": "adsorption energy, in eV", "methods_and_checks": ["Plane-wave PAW in the DFT code. Sites and paths were searched on a learned potential that was corrected to each member's first method, and were converged in every semilocal one, while any hybrid's values are single points. An adsorption energy is from the clean slab and the free atom, and is negative where the atom binds. Against 26 measured adsorption energies of metal atoms, nearly all on metals, r²SCAN+rVV10's median error is 26% (0.53 eV; always guessing the measured median gives 15%), and it binds too strongly in 21. That misses our mark of 10%."], "members": [{"member": "α-cristobalite SiO₂(101) with 4.9 Si–CH₃ per nm²", "note": "Its own record lists a doubt, and the adatom is only metastable on the surface. A rearranged structure has an adsorption energy of -3.11 eV in r²SCAN+rVV10. Its lowest site has opened a bond of the surface's caps.", "r²SCAN+rVV10": -2.823, "rev-vdW-DF2": -2.845, "PBEsol": -3.602, "HSE06+D3(BJ)": -2.583}, {"member": "α-cristobalite SiO₂(101) with 4.9 single silanols per nm²", "note": "Its own record lists a doubt, and the adatom is only metastable on the surface. A rearranged structure has an adsorption energy of -3.62 eV in r²SCAN+rVV10. Its lowest site has opened a bond of the surface's caps.", "r²SCAN+rVV10": -3.173, "rev-vdW-DF2": -3.172, "PBEsol": -3.71, "HSE06+D3(BJ)": -2.814}], "agreement": {"margin": 0.02, "all methods": {"on_each_member's_sign": {"agree": 2, "disagree": 0}, "on_each_pair's_order": {"agree": 1, "disagree": 0}}, "rev-vdW-DF2 against r²SCAN+rVV10": {"on_each_member's_sign": {"agree": 2, "disagree": 0}, "on_each_pair's_order": {"agree": 1, "disagree": 0}, "mean_difference": -0.0105, "mean_absolute_difference_as_percent_of_the_mean_size": 0.4, "mean_absolute_difference_in_changes_between_members_as_percent_of_their_mean_size": 6.6}, "PBEsol against r²SCAN+rVV10": {"on_each_member's_sign": {"agree": 2, "disagree": 0}, "on_each_pair's_order": {"agree": 1, "disagree": 0}, "mean_difference": -0.658, "mean_absolute_difference_as_percent_of_the_mean_size": 21.9, "mean_absolute_difference_in_changes_between_members_as_percent_of_their_mean_size": 69.1}, "HSE06+D3(BJ) against r²SCAN+rVV10": {"on_each_member's_sign": {"agree": 2, "disagree": 0}, "on_each_pair's_order": {"agree": 1, "disagree": 0}, "mean_difference": 0.299, "mean_absolute_difference_as_percent_of_the_mean_size": 10.0, "mean_absolute_difference_in_changes_between_members_as_percent_of_their_mean_size": 34.0}}}]}